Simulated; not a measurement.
{"formula": "Co4Ga3Al", "space_group": "P4/mmm", "property": "magnetocrystalline anisotropy and orbital moments", "method": {"name": "r²SCAN with spin–orbit coupling, in the projected form, by second variation, summed by tetrahedra", "program": "dft", "known_error": "On 20 ferromagnetic metals in our tests, given their measured structures and orders, it had the measured easy direction for 16 and the anisotropy constant within a factor of two for 10, but another order can reverse its sign. r²SCAN has no unique form for spins that can tilt. On 60 random magnets with small cells, in the DFT code but with smearing, older PAW data and coarser k-meshes, the spin–orbit part in its multicollinear form, which we trust less, differed from the projected form's by a median of 21%, and had the other sign for 6. In the projected form, second variation came within 10% of self-consistent runs for 56 of the 58 of those that had both."}, "notes": ["The anisotropy is for 0 K, and includes the dipolar energy. We haven't tested the orbital moments against measurements.", "The remaining notes are on the crystal's structure and ground state.", "r²SCAN can give a metal moments that are too large, or that the real one lacks, and can choose the wrong order."], "structure": {"cell": {"a": 2.872, "c": 11.195}, "sites": [["Co", "2g", 0, 0, 0.1257], ["Co", "2g", 0, 0, 0.3747], ["Ga", "1c", 0.5, 0.5, 0], ["Ga", "2h", 0.5, 0.5, 0.2513], ["Al", "1d", 0.5, 0.5, 0.5]], "relaxed_in": "r²SCAN", "starting_structure": "a calculated one from the Alexandria database"}, "values": {"anisotropy_constant_MJ_per_m3": -0.078, "anisotropy_energy_meV_per_magnetic_atom": -0.011, "easy_plane_at_right_angles_to": "c", "direction_is_clear_of_the_k_point_error": true, "orbital_moments_μB": {"spins along c": {"Co1": 0.024, "Co2": 0.02}, "spins along a": {"Co1": 0.032, "Co2": 0.026}}}, "ground_state": {"method": "r²SCAN", "program": "dft", "energy_above_hull_meV_per_atom": 0, "magnetic_order": "antiferromagnetic"}, "notes_on_the_results": {"notes": ["In the calculated order, spins are opposed in all of the Co1–Co2 pairs at 2.79 Å and in all of the Co2–Co2 pairs at 2.80 Å. An element's sites are numbered as they come in the structure. The real crystal's pattern can be another.", "Spin–orbit coupling is added to the collinear state by second variation. In r²SCAN the spin moments within atomic spheres are Co1 ±0.73, Co2 ±0.68 μB.", "The spins lie in the plane at right angles to c. Along c they cost 0.0112 meV per magnetic atom more, so K = −0.078 MJ/m³, to within about 0.024 from the k-points and how they are summed.", "In meV per magnetic atom, the energy along a less that along c is made of −0.0055 from spin–orbit coupling in second variation with smearing, −0.0002 from removing the smearing and −0.0055 from the dipolar fields between the atoms (without a sample's shape). Half the change in each element's spin–orbit energy is Co −0.0142, Ga +0.0077, Al +0.0002. That splits what two elements cause together equally between them, and would add up to the first part if second order were exact.", "Orbital moments are means over a site's atoms, projected on orthogonalised (Löwdin) atomic orbitals, in second variation, and positive where parallel to the atom's spin.", "The dipolar part is summed over the spin density of the run without spin–orbit coupling. It leaves out each atom's field on itself, taking an atom to be all the points that lie nearest to it. With touching spheres as the atoms, it would be −0.0050 meV per magnetic atom, in place of −0.0055.", "In its projected form, r²SCAN sees the spin density only along the direction that is being tested, so a tilt of the spins away from that direction has no exchange field.", "The finest k-mesh has 3,200 points. The directions' energies are summed on it by tetrahedra, which have no smearing but converge more slowly with the k-mesh. The density, the spin and orbital moments and the elements' shares have a Gaussian smearing of 0.1 eV. The PAW data and the cutoff, of 561 eV, are the defaults of the DFT code."]}, "run_times": {"this_property": ["r²SCAN single point (8 atoms, 400 k-points, spin-polarised): 28 s on 4 vCPUs (Intel Xeon).", "NumPy and SciPy, dipolar sum over the spin density: 4 s on 4 vCPUs (Intel Xeon).", "r²SCAN single point with force-theorem magnetic anisotropy, continued from the converged state (8 atoms, 400 k-points, 3,200-point k-mesh for the non-self-consistent bands, spin-polarised): 3.1 min on 4 vCPUs (Intel Xeon).", "Together these used 15 vCPU-minutes."]}}